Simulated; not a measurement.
{"formula": "SrCaGe2N4", "space_group": "I-4", "property": "phonon spectrum", "method": {"name": "harmonic phonons by finite displacements in r²SCAN", "program": "Our DFT code for the forces and phonopy 4.13 for the interpolation, with our own scripts for the force constants and sums", "known_error": "In our tests of r²SCAN, 11 of 136 crystals with a measured structure had an imaginary mode, and in 7 crystals whose lowest mode was at 20i to 73i cm⁻¹, VASP's lay within 9 cm⁻¹ of it."}, "notes": ["The force constants are from frozen waves at 4 distinct wavevectors, on a superlattice that is at least 10 Å across.", "The LO–TO splitting is from Born charges and ε∞ found by perturbation theory in our DFT code with r²SCAN.", "The optical frequencies at Γ are without the shift of the longitudinal modes.", "The zone's boundary is listed only where a wave doubles the cell.", "The dispersion's lines are in the reciprocal axes of the conventional cell, and run from Γ up to the wave that doubles the primitive cell. A point with * is interpolated, which is least sure for the lowest branches, and can make a real mode imaginary. At ζ = 0 the longitudinal modes have their shift for that direction.", "A negative frequency is an imaginary one.", "Wavevectors q are in the reciprocal axes of the conventional cell.", "The remaining notes are on the crystal's structure and ground state.", "The gap in r²SCAN is typically 20 to 30% too narrow, by our tests."], "caution": "Some of these results are doubtful; see the notes after them.", "values": {"has_imaginary_modes": true, "most_imaginary_frequency_cm-1": -32, "most_imaginary_at": "q = (0, 0, 1)", "highest_frequency_cm-1": 809, "optical_frequencies_at_gamma_cm-1": [137, 158, 185, 185, 227, 227, 266, 266, 301, 301, 303, 324, 354, 513, 537, 537, 595, 697, 742, 742, 781], "highest_longitudinal_frequency_at_gamma_cm-1": 809, "frequencies_at_zone_boundary_cm-1": {"q = (0, 0, 1)": [-32, -32, 99, 104, 169, 169, 190, 190, 206, 215, 273, 273, 327, 327, 409, 416, 549, 556, 588, 588, 721, 721, 782, 783], "q = (1/2, 1/2, 0)": [53, 88, 125, 132, 167, 177, 184, 199, 233, 244, 273, 278, 291, 307, 371, 389, 517, 517, 606, 614, 704, 719, 791, 792], "q = (1/2, 0, 1/2)": [54, 84, 117, 125, 146, 175, 204, 224, 230, 246, 257, 298, 309, 336, 347, 374, 496, 561, 576, 617, 710, 735, 786, 790]}, "dispersion_cm-1": {"(ζ, 0, 0)": {"ζ = 0": [0, 0, 0, 137, 158, 185, 193, 227, 240, 266, 270, 301, 303, 315, 324, 354, 513, 537, 595, 644, 697, 742, 782, 809], "ζ = 1/4*": [-7, 57, 112, 133, 139, 186, 194, 224, 230, 262, 279, 279, 307, 319, 333, 359, 508, 536, 592, 642, 698, 740, 784, 805], "ζ = 1/2*": [16, 85, 101, 144, 161, 180, 190, 213, 229, 234, 270, 292, 303, 314, 367, 374, 506, 537, 588, 633, 702, 733, 788, 794], "ζ = 3/4*": [47, 74, 88, 100, 164, 172, 183, 191, 210, 242, 278, 291, 305, 320, 397, 401, 525, 546, 588, 613, 713, 725, 785, 787], "ζ = 1": [-32, -32, 99, 104, 169, 169, 190, 190, 206, 215, 273, 273, 327, 327, 409, 416, 549, 556, 588, 588, 721, 721, 782, 783]}, "(ζ, ζ, 0)": {"ζ = 0": [0, 0, 0, 137, 158, 185, 193, 227, 240, 266, 270, 301, 303, 315, 324, 354, 513, 537, 595, 644, 697, 742, 782, 809], "ζ = 1/8*": [45, 51, 62, 135, 147, 189, 193, 227, 235, 261, 273, 291, 306, 318, 323, 361, 511, 535, 594, 643, 698, 740, 783, 807], "ζ = 1/4*": [71, 89, 107, 127, 153, 180, 193, 213, 225, 257, 277, 282, 292, 319, 344, 374, 507, 530, 594, 637, 700, 733, 785, 802], "ζ = 3/8*": [62, 94, 128, 132, 159, 173, 193, 208, 216, 251, 272, 280, 290, 312, 364, 384, 510, 524, 598, 626, 702, 724, 788, 796], "ζ = 1/2": [53, 88, 125, 132, 167, 177, 184, 199, 233, 244, 273, 278, 291, 307, 371, 389, 517, 517, 606, 614, 704, 719, 791, 792]}, "(0, 0, ζ)": {"ζ = 0": [0, 0, 0, 155, 185, 185, 189, 227, 227, 266, 266, 301, 301, 304, 324, 459, 513, 537, 537, 598, 742, 742, 764, 782], "ζ = 1/4*": [41, 41, 56, 146, 173, 173, 178, 223, 223, 272, 272, 292, 306, 306, 344, 454, 519, 543, 543, 593, 740, 740, 765, 782], "ζ = 1/2*": [68, 68, 105, 126, 151, 151, 158, 214, 214, 270, 277, 277, 316, 316, 374, 441, 529, 559, 559, 581, 733, 733, 769, 784], "ζ = 3/4*": [45, 45, 103, 118, 154, 154, 172, 201, 201, 243, 275, 275, 325, 325, 397, 427, 540, 567, 579, 579, 725, 725, 776, 785], "ζ = 1": [-32, -32, 99, 104, 169, 169, 190, 190, 206, 215, 273, 273, 327, 327, 409, 416, 549, 556, 588, 588, 721, 721, 782, 783]}}, "density_of_states": {"bin_width_cm-1": 50, "percent_of_modes": [2, 7, 8, 13, 9, 12, 8, 7, 1, 0, 7, 5, 4, 0, 8, 8, 0], "percent_imaginary": "<0.1"}, "mean_frequency_cm-1": null, "zero_point_energy_meV_per_atom": null, "vibrational_entropy_J_per_K_mol_atoms": null, "isochoric_heat_capacity_J_per_K_mol_atoms": null}, "structure": {"cell": {"a": 5.532, "c": 7.189}, "sites": [["Sr", "2a", 0, 0, 0], ["Ca", "2c", 0, 0.5, 0.25], ["Ge", "2b", 0, 0, 0.5], ["Ge", "2d", 0, 0.5, 0.75], ["N", "8g", 0.1602, 0.2419, 0.6326]], "relaxed_in": "r²SCAN", "starting_structure": "a calculated one from the Open Quantum Materials Database"}, "ground_state": {"method": "r²SCAN", "program": "our DFT code", "energy_above_hull_meV_per_atom": 27, "magnetic_order": "none"}, "notes_on_the_results": {"notes": ["There are imaginary modes at 1 of the 4 wavevectors that were calculated. The lowest calculated mode is 32i cm⁻¹ at the zone-boundary point q = (0, 0, 1). It has 36% of its kinetic energy on N, 35% on Sr, 17% on Ca and 11% on Ge. N moves furthest. So the crystal would distort at 0 K, unless zero-point motion prevents it. Heat can make such a structure stable, which harmonic phonons can't show.", "The sums over the modes don't count as values, since they need every mode to be real. With every imaginary mode taken as a real one of the same size, the sums over the zone give a mean frequency of 365 cm⁻¹, a zero-point energy of 68.0 meV per atom, and at 298 K an entropy of 20.5 and a heat capacity of 18.8 J/(K·mol of atoms). The lowest gap in the spectrum runs from 459 to 496 cm⁻¹."]}, "run_times": {"this_property": ["Our DFT code, r²SCAN single point, 59 runs: from 7 s (8 atoms, 128 k-points) to 28 s (16 atoms, 64 k-points) on 4 vCPUs (AMD EPYC), summing to 19 min.", "Our DFT code, r²SCAN DFPT permittivity and Born charges with their ground state (8 atoms, 96 k-points, further k-points of its own for the field's response): 24 s on 4 vCPUs (AMD EPYC).", "phonopy, phonon spectrum and thermal properties from given force constants (8 atoms): 3 s on 4 vCPUs (AMD EPYC).", "phonopy, phonon density of states from given force constants (8 atoms): 2 s on 4 vCPUs (AMD EPYC).", "phonopy, phonon dispersion from given force constants (8 atoms): 1 s on 4 vCPUs (AMD EPYC).", "Together these used 77 vCPU-minutes."]}}